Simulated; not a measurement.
{"formula": "Ag2InAlO4", "space_group": "P-3m1", "property": "point defect", "of": {"defect": "N on O's site", "site": ["O", "2d", "1/3", "2/3", 0.094]}, "method": {"name": "HSE06 supercell at one k-point, with the atoms held where r²SCAN left them after a search in PBEsol, and corrected for its size", "program": "VASP 6.6.1, with our DFT code for the band gap and the permittivities, and pydefect 0.10.1 for the correction", "known_error": "Only two deep acceptors' levels were checked, which were 0.06 and 0.13 eV deeper than measured; it binds localised holes less deeply than our study in r²SCAN, by up to 2 eV in the widest gaps."}, "notes": ["Charges from +1 to −1 were calculated, in a supercell of 96 atoms whose images lie 10.6 Å apart. There, at one mean-value k-point, away from Γ, VASP relaxed nine defect structures with PBEsol, and then, with r²SCAN, the best at each charge that the defect held. A relaxation stops, often at its first step in the second functional, once it is predicted to gain under 4 meV more in the first or 8 meV in the second, and that gain is counted. One that runs out of steps may have up to 50 meV left. The size correction (after Kumagai and Oba) uses a static permittivity of 7.8 to 10.8 by axis. Of two sites it is on the one that is lowest at a charge of −1, by 0.25 eV in PBEsol. Its other charges were started only there, and on another site its levels may differ.", "Only the nearest neighbours are listed, so longer bonds may be left out.", "The remaining notes are on the crystal's structure and ground state.", "r²SCAN puts Cu's and Ag's filled d levels too high, so such a compound's gap is typically 0.8 to 1.5 eV too narrow, and can close."], "values": {"host_band_gap_eV": 2.04, "stable_charges": [0, -1], "further_charges_may_be_stable": true, "transition_levels": [{"charges": "0/-1", "above_valence_band_eV": 0.93, "below_conduction_band_eV": 1.12}]}, "structure": {"cell": {"a": 3.071, "c": 12.557}, "sites": [["Ag", "2d", "1/3", "2/3", 0.2604], ["In", "1a", 0, 0, 0], ["Al", "1b", 0, 0, 0.5], ["O", "2d", "1/3", "2/3", 0.094], ["O", "2d", "1/3", "2/3", 0.4279]], "relaxed_in": "r²SCAN", "starting_structure": "a calculated one from the Open Quantum Materials Database"}, "ground_state": {"method": "r²SCAN", "program": "our DFT code", "energy_above_hull_meV_per_atom": 96, "magnetic_order": "none"}, "notes_on_the_results": {"notes": ["VASP then ran HSE06 on three of the defect's structures and on the perfect cell, with the atoms held. Those are the states that were stable in r²SCAN or might become so, and the hybrid hasn't tested any other charge. The valence-band top is the perfect cell's highest level, moved by r²SCAN's step from its k-point to the true top, and the gap of 2.0 eV is HSE06's by our DFT code.", "As the Fermi level rises through the gap, the defect's charge goes from 0 to −1. (0/−1) lies 0.93 eV above the valence-band top and 1.12 eV below the conduction-band bottom. No positive state was found to be stable in the gap (but no starting structure put a second hole into the first one's distortion).", "Counting from the valence-band top, the study from r²SCAN's energies, in the same gap, has (0/−1) at 0.80 eV. That study's energy at a charge of 0 isn't plain r²SCAN's, whose self-interaction tends to spread a carrier. The trapped hole's energy is taken from its orbital, as calculated in the same structure without that carrier.", "At a charge of −1, it has 1 Ag at 2.02 Å and 3 In at 2.10 Å, where O had 1 Ag at 2.09 Å and 3 In at 2.13 Å. At a charge of 0, with one unpaired electron and 61% of the atoms' spin on one N, it has 1 Ag at 2.00 Å and 3 In at 2.14 to 2.19 Å, where O had 1 Ag at 2.09 Å and 3 In at 2.13 Å.", "With self-interaction taken out, the study in r²SCAN traps a hole 0.80 eV from the valence-band top, at a charge of 0. Methods can differ by half an eV or more on such a carrier, even on one structure."]}, "run_times": {"this_property": ["Our DFT code, r²SCAN single point (8 atoms, 144 k-points): 8 s on 4 vCPUs (Intel Xeon).", "Our DFT code, HSE06 single point with band energies (8 atoms, 225 k-points, bands at 2 k-points): 27 s on 16 vCPUs (AMD EPYC).", "Our DFT code, r²SCAN single point with band energies (8 atoms, 225 k-points, bands at 4 k-points): 9 s on 4 vCPUs (Intel Xeon).", "Our DFT code, r²SCAN DFPT Γ-point phonons, permittivity and Born charges with their ground state (8 atoms, 225 k-points, further k-points of its own for the field's response): 31 s on 16 vCPUs (AMD EPYC).", "pydefect, finite-size charge corrections, 16 runs: 2 to 3 s each on 4 vCPUs (AMD EPYC), summing to 45 s.", "Its runs, timed or not, include those on the perfect crystal, and the semilocal search for the defect's structures."]}}